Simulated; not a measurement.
{"formula": "CuV4S8", "space_group": "F-43m", "property": "magnetic moments under pressure", "method": {"name": "r²SCAN, from cells of slightly less and more volume with the shape and atoms relaxed, at 0 K", "program": "dft", "known_error": "In our tests of r²SCAN on three strongly magnetic metals, the net moment's fall with pressure was within 12% of the measured one in two of them, but three times too small in YFe₂, and in 29 crystals whose d ln m/d ln V was 1 or more, another meta-GGA found no magnetic order in half, and typically differed by a factor of two in the rest."}, "notes": ["The remaining notes are on the crystal's structure and ground state.", "Without a U, r²SCAN can turn an insulating sulfide or selenide with moments into a metal, as r²SCAN did GaV₄S₈ in our tests, though most such metals had no gap in HSE06 either.", "r²SCAN can give a metal moments that are too large, or that the real one lacks, and can choose the wrong order."], "structure": {"cell": {"a": 9.677}, "sites": [["Cu", "4a", 0, 0, 0], ["V", "16e", 0.3873, 0.3873, 0.3873], ["S", "16e", 0.1338, 0.1338, 0.1338], ["S", "16e", 0.6264, 0.6264, 0.6264]], "relaxed_in": "r²SCAN", "starting_structure": "a calculated one from the Alexandria database"}, "values": {"log_moment_slope_with_log_volume": 0.8, "hydrostatic_bulk_modulus_GPa": 78.3}, "ground_state": {"method": "r²SCAN", "program": "dft", "energy_above_hull_meV_per_atom": 6, "magnetic_order": "ferromagnetic"}, "notes_on_the_results": {"notes": ["With 2% less and more volume (steps of 0.02 in ln V), and the shape and atoms relaxed, in the same magnetic order, the pressure changes by +1.63 and −1.50 GPa, which is a bulk modulus of 78.3 GPa.", "The integral of the spin density's size, which is 0.59 μB per atom, changes by −1.58% when squeezed and by +1.64% when stretched, so d ln m/d ln V is 0.80. The net moment changes by +0.015 and −0.015 μB per formula unit."]}, "run_times": {"this_property": ["r²SCAN relaxation in a fixed cell, 3 runs (13 atoms, 432 k-points, spin-polarised): from 21 s (2 steps) to 26 s (4 steps) on 16 vCPUs (AMD EPYC), summing to 72 s."]}}